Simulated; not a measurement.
{"formula": "CdTaSbO6", "space_group": "P-31c", "property": "effective masses", "method": {"name": "r²SCAN without spin–orbit coupling or phonons, as the bare bands' conductivity masses, averaged over each edge's carriers at 300 K", "program": "The DFT code and BoltzTraP2 26.3.1", "known_error": "In our tests against HSE06 with spin–orbit coupling, r²SCAN's mean masses were 8% off for the electrons of 12 semiconductors and 13% off for the holes of nine, which were mostly too light."}, "notes": ["A carrier's mass is the harmonic mean over directions.", "The distance to the next band is the least at one k-point, among the states within 0.1 eV of the edge.", "The remaining notes are on the crystal's structure and ground state.", "In a wide-gap oxide of Ti, V, Nb, Ta, Mo or W, the gap in r²SCAN is typically 0 to 15% below the measured edge of absorption, by our tests."], "values": {"electron_mass_mₑ": 0.47, "electron_masses_by_direction_mₑ": {"in the ab plane": 0.37, "along c": 1.1}, "electron_density_of_states_mass_mₑ": 0.5, "effective_density_of_conduction_states_at_300_K_per_cm3": 8.8e+18, "conduction_bottom_at": "Γ", "distance_to_the_next_conduction_band_eV": 0.14, "hole_mass_mₑ": 2.7, "hole_masses_by_direction_mₑ": {"in the ab plane": 2.7, "along c": 2.6}, "hole_density_of_states_mass_mₑ": 5.8, "effective_density_of_valence_states_at_300_K_per_cm3": 3.5e+20, "valence_top_at": "M", "distance_to_the_next_valence_band_eV": 0.08}, "structure": {"cell": {"a": 5.287, "c": 9.562}, "sites": [["Cd", "2b", 0, 0, 0], ["Ta", "2c", "1/3", "2/3", 0.25], ["Sb", "2d", "2/3", "1/3", 0.25], ["O", "12i", -0.001, 0.3671, 0.1381]], "relaxed_in": "r²SCAN", "starting_structure": "a calculated one from the Alexandria database"}, "ground_state": {"method": "r²SCAN", "program": "dft", "energy_above_hull_meV_per_atom": 58, "magnetic_order": "none"}, "run_times": {"this_property": ["r²SCAN single point with band energies (18 atoms, 48 k-points, bands at 40 k-points): 19 s on 4 vCPUs (Intel Xeon).", "r²SCAN single point with band energies, 4 runs (18 atoms, 48 k-points): from 10 s (bands at 72 k-points) to 36 s (bands at 223 k-points) on 16 vCPUs (Intel Xeon), summing to 87 s.", "BoltzTraP2, band interpolation and Boltzmann transport (18 atoms, 7 bands, 295 irreducible k-points): 7 s on 4 vCPUs (Intel Xeon).", "Together these used 25 vCPU-minutes."]}}